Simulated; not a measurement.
{"material": "amorphous Tm₀.₇La₀.₃O₁.₂₉N₀.₁₄ on GaN", "family": "amorphous insulators on GaN and silicon carbide", "design": {"channel": "GaN", "host": "Tm", "guest": "La", "share": 0.3, "nitrogen": 0.1}, "what": "one periodic stack of amorphous Tm₀.₇La₀.₃O₁.₂₉N₀.₁₄ and GaN(0001), with two interfaces", "formula": "Ga120La13Tm30H18N127O63", "method": "Quenched from the melt with the learned potential PET-MAD, and partly relaxed in r²SCAN (our DFT code) with the channel's inner planes held. The barriers use this stack's line-up, HSE06 edges for the channel, and dielectric-dependent PBE0 edges for the vibrating glass. The channel is two mirrored halves, whose backs are capped with hydrogen and face each other across a gap.", "check_against_measurements": {"summary": "Barriers for holes were compared with 18 photoemission values from three groups, mostly of simple oxides on GaN. A change of insulator within one group's values was 0.63 eV off, against 1.03 eV for predicting no change, but among the metal oxides alone it was hardly better than predicting no change. Barriers for electrons failed the same check (1.6 eV off, no better than no change), and oxynitrides, the interface's own dipole and the other properties are unchecked.", "properties": {"barrier for holes": {"bar": "missed, with an error in a change of 0.63 eV, where 0.5 was allowed and predicting no change gives 1.03", "least_change_taken_as_resolved": "0.65 eV"}}, "failed": {"barrier for electrons": "an error in a change of 1.63 eV, against a bar of 0.50 and 1.60 for predicting no change"}}, "known_limit": "Against 12 measured cases on GaN and SiC, ten of this method's conduction edges were within about 0.8 eV, as often high as low. MgO's was about 3 eV too low, and that of an oxide of Al and Ti 1.5 eV too high. So a change in the barrier for electrons between insulators was no better than predicting none. Where our DFT code holds a lanthanide's 4f shell in the core, it uses pslibrary's PAW files with an added f projector. That projector was set by agreement with VASP, so a repeat in VASP isn't wholly independent.", "caveats": ["The learned potential treated Tm as Lu. DFT has Tm with its 4f shell in the core, so the edges leave out any 4f levels.", "By our own rule, a cell is partly crystallised if its cations' strongest Bragg peak is over half a perfect crystal's. Glassy ones have 0.15 to 0.4 of it, and some lie between.", "The hybrid's gaps of these glasses can miss those of real films by about 2 eV either way. Silica's is 9.9 eV against a measured 8.9 (Afanas'ev and Stesmans, 2000), and MgO's barriers on GaN are 2.3 eV for holes and 0.1 for electrons, against a measured 1.2 and 2.8 (Supardan and colleagues, 2019)."], "quench_ps": 13.8, "partly_crystallised": false, "strongest_bragg_peak_of_the_cations": 0.345, "barriers_ev": {"electrons": 0.936, "holes": 0.105}, "r2scan_gap_at_one_k_point_ev": 1.943, "largest_force_left_ev_angstrom": 0.053, "structure_from_learned_potential": {"lattice_angstrom": [[9.567, 5.524, 0.0], [-9.567, 5.524, 0.0], [0.0, 0.0, 46.291]], "sites_fractional": [["Ga", 0.0113, 0.5058, 0.6133], ["Ga", 0.1653, 0.8312, 0.6055], ["Ga", 0.0098, 0.0214, 0.6032], ["Ga", 0.1783, 0.3457, 0.6052], ["Ga", 0.348, 0.6858, 0.6063], ["Ga", 0.3367, 0.1716, 0.6069], ["Ga", 0.5091, 0.5048, 0.6061], ["Ga", 0.6762, 0.8367, 0.6037], ["Ga", 0.5029, 0.0121, 0.6047], ["Ga", 0.6748, 0.3436, 0.5976], ["Ga", 0.8401, 0.6817, 0.6077], ["Ga", 0.8321, 0.1642, 0.6075], ["N", 0.1705, 0.6661, 0.5929], ["N", 0.3316, 0.0028, 0.5924], ["N", 0.1815, 0.1825, 0.5905], ["N", 0.3464, 0.5149, 0.5925], ["N", 0.5126, 0.8487, 0.5915], ["N", 0.5031, 0.3349, 0.5914], ["N", 0.6723, 0.6682, 0.5913], ["N", 0.8358, 0.0063, 0.5903], ["N", 0.6733, 0.1754, 0.5912], ["N", 0.8451, 0.5123, 0.595], ["N", 0.005, 0.8456, 0.5924], ["N", 0.0017, 0.3362, 0.5949], ["Ga", 0.1669, 0.6655, 0.5507], ["Ga", 0.3325, 0.0002, 0.5501], ["Ga", 0.1689, 0.1689, 0.5492], ["Ga", 0.3352, 0.5024, 0.5502], ["Ga", 0.5012, 0.8346, 0.5497], ["Ga", 0.4978, 0.333, 0.549], ["Ga", 0.6674, 0.6665, 0.5496], ["Ga", 0.8333, 0.001, 0.5491], ["Ga", 0.6678, 0.1656, 0.5489], ["Ga", 0.8387, 0.5048, 0.5503], ["Ga", 0.0007, 0.835, 0.5501], ["Ga", 0.9998, 0.3339, 0.5515], ["N", 0.0, 0.5, 0.5362], ["N", 0.1667, 0.8333, 0.5362], ["N", 0.0, 0.0, 0.5362], ["N", 0.1667, 0.3333, 0.5362], ["N", 0.3333, 0.6667, 0.5362], ["N", 0.3333, 0.1667, 0.5362], ["N", 0.5, 0.5, 0.5362], ["N", 0.6667, 0.8333, 0.5362], ["N", 0.5, 0.0, 0.5362], ["N", 0.6667, 0.3333, 0.5362], ["N", 0.8333, 0.6667, 0.5362], ["N", 0.8333, 0.1667, 0.5362], ["Ga", 0.0, 0.5, 0.4939], ["Ga", 0.1667, 0.8333, 0.4939], ["Ga", 0.0, 0.0, 0.4939], ["Ga", 0.1667, 0.3333, 0.4939], ["Ga", 0.3333, 0.6667, 0.4939], ["Ga", 0.3333, 0.1667, 0.4939], ["Ga", 0.5, 0.5, 0.4939], ["Ga", 0.6667, 0.8333, 0.4939], ["Ga", 0.5, 0.0, 0.4939], ["Ga", 0.6667, 0.3333, 0.4939], ["Ga", 0.8333, 0.6667, 0.4939], ["Ga", 0.8333, 0.1667, 0.4939], ["N", 0.1667, 0.6667, 0.4801], ["N", 0.3333, 1.0, 0.4801], ["N", 0.1667, 0.1667, 0.4801], ["N", 0.3333, 0.5, 0.4801], ["N", 0.5, 0.8333, 0.4801], ["N", 0.5, 0.3333, 0.4801], ["N", 0.6667, 0.6667, 0.4801], ["N", 0.8333, 1.0, 0.4801], ["N", 0.6667, 0.1667, 0.4801], ["N", 0.8333, 0.5, 0.4801], ["N", 0.0, 0.8333, 0.4801], ["N", 1.0, 0.3333, 0.4801], ["Ga", 0.1667, 0.6667, 0.4378], ["Ga", 0.3333, 1.0, 0.4378], ["Ga", 0.1667, 0.1667, 0.4378], ["Ga", 0.3333, 0.5, 0.4378], ["Ga", 0.5, 0.8333, 0.4378], ["Ga", 0.5, 0.3333, 0.4378], ["Ga", 0.6667, 0.6667, 0.4378], ["Ga", 0.8333, 1.0, 0.4378], ["Ga", 0.6667, 0.1667, 0.4378], ["Ga", 0.8333, 0.5, 0.4378], ["Ga", 0.0, 0.8333, 0.4378], ["Ga", 1.0, 0.3333, 0.4378], ["N", 0.0, 0.5, 0.424], ["N", 0.1667, 0.8333, 0.424], ["N", 0.0, 0.0, 0.424], ["N", 0.1667, 0.3333, 0.424], ["N", 0.3333, 0.6667, 0.424], ["N", 0.3333, 0.1667, 0.424], ["N", 0.5, 0.5, 0.424], ["N", 0.6667, 0.8333, 0.424], ["N", 0.5, 0.0, 0.424], ["N", 0.6667, 0.3333, 0.424], ["N", 0.8333, 0.6667, 0.424], ["N", 0.8333, 0.1667, 0.424], ["Ga", 0.0, 0.5, 0.3817], ["Ga", 0.1667, 0.8333, 0.3817], ["Ga", 0.0, 0.0, 0.3817], ["Ga", 0.1667, 0.3333, 0.3817], ["Ga", 0.3333, 0.6667, 0.3817], ["Ga", 0.3333, 0.1667, 0.3817], ["Ga", 0.5, 0.5, 0.3817], ["Ga", 0.6667, 0.8333, 0.3817], ["Ga", 0.5, 0.0, 0.3817], ["Ga", 0.6667, 0.3333, 0.3817], ["Ga", 0.8333, 0.6667, 0.3817], ["Ga", 0.8333, 0.1667, 0.3817], ["N", 0.1667, 0.6667, 0.3679], ["N", 0.3333, 1.0, 0.3679], ["N", 0.1667, 0.1667, 0.3679], ["N", 0.3333, 0.5, 0.3679], ["N", 0.5, 0.8333, 0.3679], ["N", 0.5, 0.3333, 0.3679], ["N", 0.6667, 0.6667, 0.3679], ["N", 0.8333, 1.0, 0.3679], ["N", 0.6667, 0.1667, 0.3679], ["N", 0.8333, 0.5, 0.3679], ["N", 0.0, 0.8333, 0.3679], ["N", 1.0, 0.3333, 0.3679], ["H", 0.3333, 1.0, 0.3458], ["H", 0.1667, 0.1667, 0.3458], ["H", 0.3333, 0.5, 0.3458], ["H", 0.5, 0.8333, 0.3458], ["H", 0.6667, 0.6667, 0.3458], ["H", 0.6667, 0.1667, 0.3458], ["H", 0.8333, 0.5, 0.3458], ["H", 0.0, 0.8333, 0.3458], ["H", 1.0, 0.3333, 0.3458], ["Ga", 0.9871, 0.4825, 0.9994], ["Ga", 0.1657, 0.8341, 0.0102], ["Ga", 0.9982, 0.9993, 0.9999], ["Ga", 0.1651, 0.3276, 0.9991], ["Ga", 0.3308, 0.6604, 0.9985], ["Ga", 0.3258, 0.1621, 0.0], ["Ga", 0.4976, 0.4969, 0.9998], ["Ga", 0.6634, 0.8249, 0.0004], ["Ga", 0.4983, 0.9922, 0.0022], ["Ga", 0.6578, 0.3251, 0.9995], ["Ga", 0.835, 0.6641, 0.9971], ["Ga", 0.8283, 0.1553, 0.9978], ["N", 0.1595, 0.6599, 0.0115], ["N", 0.3339, 0.9996, 0.0156], ["N", 0.1628, 0.1626, 0.0148], ["N", 0.3302, 0.4968, 0.0137], ["N", 0.4952, 0.8238, 0.0145], ["N", 0.4939, 0.3276, 0.0136], ["N", 0.668, 0.6605, 0.0137], ["N", 0.8291, 0.9929, 0.014], ["N", 0.664, 0.162, 0.0137], ["N", 0.8272, 0.4933, 0.0131], ["N", 0.9968, 0.8315, 0.0147], ["N", 0.9964, 0.3244, 0.0132], ["Ga", 0.1661, 0.6629, 0.0566], ["Ga", 0.3361, 0.003, 0.0577], ["Ga", 0.1662, 0.1665, 0.0562], ["Ga", 0.3332, 0.4992, 0.0557], ["Ga", 0.4998, 0.8316, 0.0563], ["Ga", 0.4997, 0.3331, 0.0558], ["Ga", 0.6669, 0.6657, 0.0556], ["Ga", 0.8326, 0.9996, 0.0558], ["Ga", 0.6677, 0.1672, 0.0558], ["Ga", 0.8321, 0.4995, 0.0554], ["Ga", 0.9963, 0.8331, 0.0571], ["Ga", 0.9995, 0.3312, 0.0555], ["N", 0.0, 0.5, 0.0699], ["N", 0.1667, 0.8333, 0.0699], ["N", 0.0, 0.0, 0.0699], ["N", 0.1667, 0.3333, 0.0699], ["N", 0.3333, 0.6667, 0.0699], ["N", 0.3333, 0.1667, 0.0699], ["N", 0.5, 0.5, 0.0699], ["N", 0.6667, 0.8333, 0.0699], ["N", 0.5, 0.0, 0.0699], ["N", 0.6667, 0.3333, 0.0699], ["N", 0.8333, 0.6667, 0.0699], ["N", 0.8333, 0.1667, 0.0699], ["Ga", 0.0, 0.5, 0.1122], ["Ga", 0.1667, 0.8333, 0.1122], ["Ga", 0.0, 0.0, 0.1122], ["Ga", 0.1667, 0.3333, 0.1122], ["Ga", 0.3333, 0.6667, 0.1122], ["Ga", 0.3333, 0.1667, 0.1122], ["Ga", 0.5, 0.5, 0.1122], ["Ga", 0.6667, 0.8333, 0.1122], ["Ga", 0.5, 0.0, 0.1122], ["Ga", 0.6667, 0.3333, 0.1122], ["Ga", 0.8333, 0.6667, 0.1122], ["Ga", 0.8333, 0.1667, 0.1122], ["N", 0.1667, 0.6667, 0.126], ["N", 0.3333, 1.0, 0.126], ["N", 0.1667, 0.1667, 0.126], ["N", 0.3333, 0.5, 0.126], ["N", 0.5, 0.8333, 0.126], ["N", 0.5, 0.3333, 0.126], ["N", 0.6667, 0.6667, 0.126], ["N", 0.8333, 1.0, 0.126], ["N", 0.6667, 0.1667, 0.126], ["N", 0.8333, 0.5, 0.126], ["N", 0.0, 0.8333, 0.126], ["N", 1.0, 0.3333, 0.126], ["Ga", 0.1667, 0.6667, 0.1683], ["Ga", 0.3333, 1.0, 0.1683], ["Ga", 0.1667, 0.1667, 0.1683], ["Ga", 0.3333, 0.5, 0.1683], ["Ga", 0.5, 0.8333, 0.1683], ["Ga", 0.5, 0.3333, 0.1683], ["Ga", 0.6667, 0.6667, 0.1683], ["Ga", 0.8333, 1.0, 0.1683], ["Ga", 0.6667, 0.1667, 0.1683], ["Ga", 0.8333, 0.5, 0.1683], ["Ga", 0.0, 0.8333, 0.1683], ["Ga", 1.0, 0.3333, 0.1683], ["N", 0.0, 0.5, 0.1821], ["N", 0.1667, 0.8333, 0.1821], ["N", 0.0, 0.0, 0.1821], ["N", 0.1667, 0.3333, 0.1821], ["N", 0.3333, 0.6667, 0.1821], ["N", 0.3333, 0.1667, 0.1821], ["N", 0.5, 0.5, 0.1821], ["N", 0.6667, 0.8333, 0.1821], ["N", 0.5, 0.0, 0.1821], ["N", 0.6667, 0.3333, 0.1821], ["N", 0.8333, 0.6667, 0.1821], ["N", 0.8333, 0.1667, 0.1821], ["Ga", 0.0, 0.5, 0.2244], ["Ga", 0.1667, 0.8333, 0.2244], ["Ga", 0.0, 0.0, 0.2244], ["Ga", 0.1667, 0.3333, 0.2244], ["Ga", 0.3333, 0.6667, 0.2244], ["Ga", 0.3333, 0.1667, 0.2244], ["Ga", 0.5, 0.5, 0.2244], ["Ga", 0.6667, 0.8333, 0.2244], ["Ga", 0.5, 0.0, 0.2244], ["Ga", 0.6667, 0.3333, 0.2244], ["Ga", 0.8333, 0.6667, 0.2244], ["Ga", 0.8333, 0.1667, 0.2244], ["N", 0.1667, 0.6667, 0.2382], ["N", 0.3333, 1.0, 0.2382], ["N", 0.1667, 0.1667, 0.2382], ["N", 0.3333, 0.5, 0.2382], ["N", 0.5, 0.8333, 0.2382], ["N", 0.5, 0.3333, 0.2382], ["N", 0.6667, 0.6667, 0.2382], ["N", 0.8333, 1.0, 0.2382], ["N", 0.6667, 0.1667, 0.2382], ["N", 0.8333, 0.5, 0.2382], ["N", 0.0, 0.8333, 0.2382], ["N", 1.0, 0.3333, 0.2382], ["H", 0.3333, 1.0, 0.2603], ["H", 0.1667, 0.1667, 0.2603], ["H", 0.3333, 0.5, 0.2603], ["H", 0.5, 0.8333, 0.2603], ["H", 0.6667, 0.6667, 0.2603], ["H", 0.6667, 0.1667, 0.2603], ["H", 0.8333, 0.5, 0.2603], ["H", 0.0, 0.8333, 0.2603], ["H", 1.0, 0.3333, 0.2603], ["Tm", 0.1566, 0.1522, 0.9319], ["Tm", 0.8512, 0.5971, 0.8761], ["O", 0.5095, 0.0478, 0.6439], ["O", 0.1183, 0.8292, 0.7798], ["Tm", 0.3337, 0.482, 0.9331], ["O", 0.8804, 0.1635, 0.8684], ["O", 0.6304, 0.6163, 0.7264], ["O", 0.3553, 0.3177, 0.7174], ["Tm", 0.4976, 0.8256, 0.9363], ["Tm", 0.1661, 0.9253, 0.8864], ["Tm", 0.926, 0.0759, 0.7853], ["O", 0.1225, 0.4644, 0.8396], ["Tm", 0.0034, 0.2794, 0.6656], ["La", 0.8991, 0.9526, 0.853], ["Tm", 0.4121, 0.1855, 0.7432], ["O", 0.1917, 0.328, 0.902], ["N", 0.4975, 0.709, 0.7721], ["O", 0.8655, 0.2893, 0.7038], ["Tm", 0.1343, 0.2303, 0.7327], ["O", 0.6965, 0.9919, 0.7568], ["O", 0.1632, 0.3991, 0.7014], ["O", 0.7381, 0.6672, 0.8468], ["O", 0.0585, 0.685, 0.8921], ["O", 0.9505, 0.2287, 0.7511], ["La", 0.4479, 0.8915, 0.7396], ["O", 0.8278, 0.4626, 0.8386], ["O", 0.4001, 0.6585, 0.9013], ["O", 0.3132, 0.8706, 0.9105], ["Tm", 0.8322, 0.8566, 0.9347], ["O", 0.9999, 0.0032, 0.9605], ["Tm", 0.7962, 0.2919, 0.936], ["O", 0.4207, 0.5774, 0.8386], ["Tm", 0.7354, 0.2167, 0.7596], ["O", 0.1478, 0.8042, 0.6447], ["O", 0.7594, 0.6851, 0.9039], ["O", 0.645, 0.8813, 0.8424], ["O", 0.2085, 0.122, 0.7634], ["N", 0.3197, 0.133, 0.8986], ["O", 0.9752, 0.4697, 0.9585], ["Tm", 0.4021, 0.5483, 0.7314], ["O", 0.072, 0.1319, 0.8227], ["Tm", 0.7486, 0.516, 0.7357], ["La", 0.2442, 0.3325, 0.8567], ["La", 0.9176, 0.6907, 0.8045], ["O", 0.8026, 0.1703, 0.8031], ["O", 0.6135, 0.1382, 0.9094], ["O", 0.2878, 0.6765, 0.7167], ["Tm", 0.5672, 0.992, 0.8134], ["O", 0.6755, 0.551, 0.7848], ["O", 0.8474, 0.4341, 0.769], ["Tm", 0.9688, 0.659, 0.675], ["Tm", 0.5838, 0.6697, 0.8799], ["O", 0.61, 0.1433, 0.8456], ["N", 0.5875, 0.0277, 0.7023], ["La", 0.6176, 0.3427, 0.8087], ["O", 0.7332, 0.8657, 0.6973], ["O", 0.9718, 0.6568, 0.7256], ["O", 0.0711, 0.8738, 0.8437], ["Tm", 0.6705, 0.514, 0.9362], ["Tm", 0.6178, 0.6904, 0.8119], ["La", 0.289, 0.6025, 0.7998], ["Tm", 0.8099, 0.0696, 0.7162], ["O", 0.3527, 0.8251, 0.8268], ["O", 0.3175, 0.651, 0.9579], ["N", 0.0177, 0.4976, 0.6551], ["O", 0.4993, 0.4634, 0.8982], ["O", 0.4081, 0.2662, 0.8324], ["Tm", 0.0812, 0.8899, 0.7373], ["Tm", 0.4261, 0.0814, 0.9348], ["O", 0.3333, 0.178, 0.6473], ["O", 0.7497, 0.5121, 0.6881], ["O", 0.6509, 0.8108, 0.9608], ["O", 0.5322, 0.4783, 0.6446], ["N", 0.8675, 0.6824, 0.9568], ["O", 0.4978, 0.4963, 0.96], ["Tm", 0.2521, 0.5877, 0.6726], ["O", 0.8113, 0.1432, 0.959], ["O", 0.058, 0.8844, 0.6904], ["O", 0.016, 0.0953, 0.639], ["O", 0.0041, 0.1261, 0.6948], ["La", 0.2353, 0.0363, 0.8082], ["O", 0.6725, 0.8767, 0.9035], ["Tm", 0.6526, 0.6421, 0.6761], ["O", 0.2216, 0.4431, 0.7606], ["La", 0.0471, 0.4787, 0.7346], ["O", 0.791, 0.1454, 0.6478], ["N", 0.5128, 0.1223, 0.7804], ["O", 0.3011, 0.1289, 0.9611], ["La", 0.082, 0.6871, 0.9432], ["O", 0.2103, 0.3912, 0.6447], ["La", 0.2986, 0.9803, 0.6717], ["Tm", 0.7189, 0.8048, 0.7519], ["O", 0.6415, 0.3151, 0.9587], ["O", 0.1838, 0.3212, 0.9602], ["La", 0.6812, 0.2649, 0.6787], ["O", 0.9384, 0.9745, 0.743], ["O", 0.4634, 0.9585, 0.9636], ["O", 0.7585, 0.4281, 0.904], ["O", 0.4359, 0.5737, 0.6853], ["La", 0.529, 0.274, 0.8784], ["Tm", 0.6725, 0.0383, 0.8784], ["Tm", 0.9022, 0.3144, 0.8379], ["O", 0.698, 0.8302, 0.643], ["La", 0.2638, 0.6905, 0.8695], ["O", 0.0104, 0.9672, 0.9011], ["Tm", 0.3483, 0.3559, 0.6703], ["Tm", 0.9193, 0.9345, 0.6684], ["N", 0.8271, 0.8507, 0.7965], ["Tm", 0.5899, 0.9222, 0.6627], ["O", 0.8522, 0.7171, 0.6474], ["O", 0.3033, 0.9893, 0.7239], ["O", 0.3892, 0.7485, 0.645], ["O", 0.6246, 0.2973, 0.7291]]}, "structure_after_r2scan": {"lattice_angstrom": [[9.567, 5.524, 0.0], [-9.567, 5.524, 0.0], [0.0, 0.0, 46.291]], "sites_fractional": [["Ga", 0.0089, 0.5037, 0.6134], ["Ga", 0.1641, 0.829, 0.606], ["Ga", 0.0089, 0.0207, 0.6033], ["Ga", 0.1765, 0.3446, 0.6051], ["Ga", 0.3469, 0.6844, 0.6061], ["Ga", 0.3354, 0.1703, 0.6071], ["Ga", 0.5068, 0.5029, 0.6062], ["Ga", 0.675, 0.8348, 0.6037], ["Ga", 0.5012, 0.0109, 0.6049], ["Ga", 0.673, 0.3423, 0.5982], ["Ga", 0.8384, 0.6802, 0.6078], ["Ga", 0.8296, 0.1616, 0.6074], ["N", 0.1697, 0.6652, 0.5928], ["N", 0.3299, 0.0012, 0.5925], ["N", 0.1806, 0.1818, 0.5906], ["N", 0.3451, 0.5138, 0.5924], ["N", 0.5119, 0.848, 0.5914], ["N", 0.5016, 0.3336, 0.5914], ["N", 0.6708, 0.6662, 0.5912], ["N", 0.8348, 0.0046, 0.5902], ["N", 0.6717, 0.1742, 0.5912], ["N", 0.8434, 0.5112, 0.5948], ["N", 0.0042, 0.8447, 0.5927], ["N", 0.9998, 0.334, 0.5947], ["Ga", 0.1668, 0.6655, 0.5509], ["Ga", 0.332, 0.9999, 0.5503], ["Ga", 0.1689, 0.169, 0.5494], ["Ga", 0.3351, 0.5024, 0.5504], ["Ga", 0.5013, 0.8348, 0.5498], ["Ga", 0.4978, 0.3328, 0.5492], ["Ga", 0.6672, 0.6662, 0.5497], ["Ga", 0.8332, 0.0008, 0.5492], ["Ga", 0.6676, 0.1657, 0.5491], ["Ga", 0.8384, 0.5047, 0.5505], ["Ga", 0.0007, 0.835, 0.5505], ["Ga", 0.9995, 0.3337, 0.5517], ["N", 0.0, 0.5, 0.5362], ["N", 0.1667, 0.8333, 0.5362], ["N", 0.0, 0.0, 0.5362], ["N", 0.1667, 0.3333, 0.5362], ["N", 0.3333, 0.6667, 0.5362], ["N", 0.3333, 0.1667, 0.5362], ["N", 0.5, 0.5, 0.5362], ["N", 0.6667, 0.8333, 0.5362], ["N", 0.5, 0.0, 0.5362], ["N", 0.6667, 0.3333, 0.5362], ["N", 0.8333, 0.6667, 0.5362], ["N", 0.8333, 0.1667, 0.5362], ["Ga", 0.0, 0.5, 0.4939], ["Ga", 0.1667, 0.8333, 0.4939], ["Ga", 0.0, 0.0, 0.4939], ["Ga", 0.1667, 0.3333, 0.4939], ["Ga", 0.3333, 0.6667, 0.4939], ["Ga", 0.3333, 0.1667, 0.4939], ["Ga", 0.5, 0.5, 0.4939], ["Ga", 0.6667, 0.8333, 0.4939], ["Ga", 0.5, 0.0, 0.4939], ["Ga", 0.6667, 0.3333, 0.4939], ["Ga", 0.8333, 0.6667, 0.4939], ["Ga", 0.8333, 0.1667, 0.4939], ["N", 0.1667, 0.6667, 0.4801], ["N", 0.3333, 1.0, 0.4801], ["N", 0.1667, 0.1667, 0.4801], ["N", 0.3333, 0.5, 0.4801], ["N", 0.5, 0.8333, 0.4801], ["N", 0.5, 0.3333, 0.4801], ["N", 0.6667, 0.6667, 0.4801], ["N", 0.8333, 1.0, 0.4801], ["N", 0.6667, 0.1667, 0.4801], ["N", 0.8333, 0.5, 0.4801], ["N", 0.0, 0.8333, 0.4801], ["N", 1.0, 0.3333, 0.4801], ["Ga", 0.1667, 0.6667, 0.4378], ["Ga", 0.3333, 1.0, 0.4378], ["Ga", 0.1667, 0.1667, 0.4378], ["Ga", 0.3333, 0.5, 0.4378], ["Ga", 0.5, 0.8333, 0.4378], ["Ga", 0.5, 0.3333, 0.4378], ["Ga", 0.6667, 0.6667, 0.4378], ["Ga", 0.8333, 1.0, 0.4378], ["Ga", 0.6667, 0.1667, 0.4378], ["Ga", 0.8333, 0.5, 0.4378], ["Ga", 0.0, 0.8333, 0.4378], ["Ga", 1.0, 0.3333, 0.4378], ["N", 0.0, 0.5, 0.424], ["N", 0.1667, 0.8333, 0.424], ["N", 0.0, 0.0, 0.424], ["N", 0.1667, 0.3333, 0.424], ["N", 0.3333, 0.6667, 0.424], ["N", 0.3333, 0.1667, 0.424], ["N", 0.5, 0.5, 0.424], ["N", 0.6667, 0.8333, 0.424], ["N", 0.5, 0.0, 0.424], ["N", 0.6667, 0.3333, 0.424], ["N", 0.8333, 0.6667, 0.424], ["N", 0.8333, 0.1667, 0.424], ["Ga", 0.0, 0.5, 0.3817], ["Ga", 0.1667, 0.8333, 0.3817], ["Ga", 0.0, 0.0, 0.3817], ["Ga", 0.1667, 0.3333, 0.3817], ["Ga", 0.3333, 0.6667, 0.3817], ["Ga", 0.3333, 0.1667, 0.3817], ["Ga", 0.5, 0.5, 0.3817], ["Ga", 0.6667, 0.8333, 0.3817], ["Ga", 0.5, 0.0, 0.3817], ["Ga", 0.6667, 0.3333, 0.3817], ["Ga", 0.8333, 0.6667, 0.3817], ["Ga", 0.8333, 0.1667, 0.3817], ["N", 0.1667, 0.6667, 0.3679], ["N", 0.3333, 1.0, 0.3679], ["N", 0.1667, 0.1667, 0.3679], ["N", 0.3333, 0.5, 0.3679], ["N", 0.5, 0.8333, 0.3679], ["N", 0.5, 0.3333, 0.3679], ["N", 0.6667, 0.6667, 0.3679], ["N", 0.8333, 1.0, 0.3679], ["N", 0.6667, 0.1667, 0.3679], ["N", 0.8333, 0.5, 0.3679], ["N", 0.0, 0.8333, 0.3679], ["N", 1.0, 0.3333, 0.3679], ["H", 0.3333, 1.0, 0.3458], ["H", 0.1667, 0.1667, 0.3458], ["H", 0.3333, 0.5, 0.3458], ["H", 0.5, 0.8333, 0.3458], ["H", 0.6667, 0.6667, 0.3458], ["H", 0.6667, 0.1667, 0.3458], ["H", 0.8333, 0.5, 0.3458], ["H", 0.0, 0.8333, 0.3458], ["H", 1.0, 0.3333, 0.3458], ["Ga", 0.9865, 0.4817, 0.9995], ["Ga", 0.1659, 0.8343, 0.0102], ["Ga", 0.9974, 0.9993, 0.9999], ["Ga", 0.1647, 0.327, 0.999], ["Ga", 0.3303, 0.6597, 0.9987], ["Ga", 0.3252, 0.162, 0.0002], ["Ga", 0.4973, 0.4966, 0.0], ["Ga", 0.6627, 0.8247, 0.0004], ["Ga", 0.4979, 0.9922, 0.0024], ["Ga", 0.6578, 0.3248, 0.9996], ["Ga", 0.8351, 0.664, 0.9969], ["Ga", 0.8275, 0.1549, 0.9981], ["N", 0.1589, 0.6595, 0.0119], ["N", 0.3338, 0.9999, 0.0158], ["N", 0.1623, 0.1623, 0.0149], ["N", 0.3297, 0.4961, 0.0138], ["N", 0.4947, 0.8235, 0.0147], ["N", 0.4938, 0.3273, 0.0137], ["N", 0.6676, 0.6604, 0.0138], ["N", 0.8285, 0.9926, 0.0141], ["N", 0.6636, 0.1619, 0.0139], ["N", 0.8272, 0.4927, 0.0132], ["N", 0.9971, 0.8317, 0.0146], ["N", 0.9963, 0.324, 0.0133], ["Ga", 0.1659, 0.6627, 0.0564], ["Ga", 0.3361, 0.0032, 0.0576], ["Ga", 0.166, 0.1665, 0.0561], ["Ga", 0.3331, 0.499, 0.0556], ["Ga", 0.4999, 0.8316, 0.0562], ["Ga", 0.4997, 0.3331, 0.0557], ["Ga", 0.6669, 0.6658, 0.0555], ["Ga", 0.8324, 0.9996, 0.0557], ["Ga", 0.6676, 0.1672, 0.0557], ["Ga", 0.832, 0.4994, 0.0553], ["Ga", 0.996, 0.8332, 0.0569], ["Ga", 0.9995, 0.331, 0.0554], ["N", 0.0, 0.5, 0.0699], ["N", 0.1667, 0.8333, 0.0699], ["N", 0.0, 0.0, 0.0699], ["N", 0.1667, 0.3333, 0.0699], ["N", 0.3333, 0.6667, 0.0699], ["N", 0.3333, 0.1667, 0.0699], ["N", 0.5, 0.5, 0.0699], ["N", 0.6667, 0.8333, 0.0699], ["N", 0.5, 0.0, 0.0699], ["N", 0.6667, 0.3333, 0.0699], ["N", 0.8333, 0.6667, 0.0699], ["N", 0.8333, 0.1667, 0.0699], ["Ga", 0.0, 0.5, 0.1122], ["Ga", 0.1667, 0.8333, 0.1122], ["Ga", 0.0, 0.0, 0.1122], ["Ga", 0.1667, 0.3333, 0.1122], ["Ga", 0.3333, 0.6667, 0.1122], ["Ga", 0.3333, 0.1667, 0.1122], ["Ga", 0.5, 0.5, 0.1122], ["Ga", 0.6667, 0.8333, 0.1122], ["Ga", 0.5, 0.0, 0.1122], ["Ga", 0.6667, 0.3333, 0.1122], ["Ga", 0.8333, 0.6667, 0.1122], ["Ga", 0.8333, 0.1667, 0.1122], ["N", 0.1667, 0.6667, 0.126], ["N", 0.3333, 1.0, 0.126], ["N", 0.1667, 0.1667, 0.126], ["N", 0.3333, 0.5, 0.126], ["N", 0.5, 0.8333, 0.126], ["N", 0.5, 0.3333, 0.126], ["N", 0.6667, 0.6667, 0.126], ["N", 0.8333, 1.0, 0.126], ["N", 0.6667, 0.1667, 0.126], ["N", 0.8333, 0.5, 0.126], ["N", 0.0, 0.8333, 0.126], ["N", 1.0, 0.3333, 0.126], ["Ga", 0.1667, 0.6667, 0.1683], ["Ga", 0.3333, 1.0, 0.1683], ["Ga", 0.1667, 0.1667, 0.1683], ["Ga", 0.3333, 0.5, 0.1683], ["Ga", 0.5, 0.8333, 0.1683], ["Ga", 0.5, 0.3333, 0.1683], ["Ga", 0.6667, 0.6667, 0.1683], ["Ga", 0.8333, 1.0, 0.1683], ["Ga", 0.6667, 0.1667, 0.1683], ["Ga", 0.8333, 0.5, 0.1683], ["Ga", 0.0, 0.8333, 0.1683], ["Ga", 1.0, 0.3333, 0.1683], ["N", 0.0, 0.5, 0.1821], ["N", 0.1667, 0.8333, 0.1821], ["N", 0.0, 0.0, 0.1821], ["N", 0.1667, 0.3333, 0.1821], ["N", 0.3333, 0.6667, 0.1821], ["N", 0.3333, 0.1667, 0.1821], ["N", 0.5, 0.5, 0.1821], ["N", 0.6667, 0.8333, 0.1821], ["N", 0.5, 0.0, 0.1821], ["N", 0.6667, 0.3333, 0.1821], ["N", 0.8333, 0.6667, 0.1821], ["N", 0.8333, 0.1667, 0.1821], ["Ga", 0.0, 0.5, 0.2244], ["Ga", 0.1667, 0.8333, 0.2244], ["Ga", 0.0, 0.0, 0.2244], ["Ga", 0.1667, 0.3333, 0.2244], ["Ga", 0.3333, 0.6667, 0.2244], ["Ga", 0.3333, 0.1667, 0.2244], ["Ga", 0.5, 0.5, 0.2244], ["Ga", 0.6667, 0.8333, 0.2244], ["Ga", 0.5, 0.0, 0.2244], ["Ga", 0.6667, 0.3333, 0.2244], ["Ga", 0.8333, 0.6667, 0.2244], ["Ga", 0.8333, 0.1667, 0.2244], ["N", 0.1667, 0.6667, 0.2382], ["N", 0.3333, 1.0, 0.2382], ["N", 0.1667, 0.1667, 0.2382], ["N", 0.3333, 0.5, 0.2382], ["N", 0.5, 0.8333, 0.2382], ["N", 0.5, 0.3333, 0.2382], ["N", 0.6667, 0.6667, 0.2382], ["N", 0.8333, 1.0, 0.2382], ["N", 0.6667, 0.1667, 0.2382], ["N", 0.8333, 0.5, 0.2382], ["N", 0.0, 0.8333, 0.2382], ["N", 1.0, 0.3333, 0.2382], ["H", 0.3333, 1.0, 0.2603], ["H", 0.1667, 0.1667, 0.2603], ["H", 0.3333, 0.5, 0.2603], ["H", 0.5, 0.8333, 0.2603], ["H", 0.6667, 0.6667, 0.2603], ["H", 0.6667, 0.1667, 0.2603], ["H", 0.8333, 0.5, 0.2603], ["H", 0.0, 0.8333, 0.2603], ["H", 1.0, 0.3333, 0.2603], ["Tm", 0.1529, 0.1483, 0.9315], ["Tm", 0.8499, 0.5963, 0.8754], ["O", 0.506, 0.0456, 0.6438], ["O", 0.1133, 0.8223, 0.7801], ["Tm", 0.3332, 0.4783, 0.9328], ["O", 0.872, 0.1572, 0.8691], ["O", 0.6219, 0.6131, 0.7259], ["O", 0.3503, 0.3162, 0.718], ["Tm", 0.4916, 0.8232, 0.9362], ["Tm", 0.1615, 0.9166, 0.8866], ["Tm", 0.9279, 0.0718, 0.7859], ["O", 0.1127, 0.458, 0.8391], ["Tm", 0.9979, 0.2748, 0.6653], ["La", 0.8921, 0.9468, 0.8535], ["Tm", 0.4042, 0.1826, 0.7442], ["O", 0.1874, 0.3241, 0.9019], ["N", 0.4846, 0.7052, 0.7722], ["O", 0.8599, 0.2851, 0.7036], ["Tm", 0.1279, 0.2259, 0.7327], ["O", 0.6869, 0.9856, 0.7572], ["O", 0.1608, 0.396, 0.7009], ["O", 0.7218, 0.6512, 0.8463], ["O", 0.0573, 0.6765, 0.8924], ["O", 0.9444, 0.224, 0.7512], ["La", 0.4414, 0.8892, 0.7397], ["O", 0.8219, 0.4601, 0.8377], ["O", 0.3941, 0.6552, 0.9016], ["O", 0.3116, 0.8675, 0.912], ["Tm", 0.8283, 0.8543, 0.9346], ["O", 0.9954, 0.0022, 0.9607], ["Tm", 0.7946, 0.2893, 0.9353], ["O", 0.4094, 0.5753, 0.8389], ["Tm", 0.7298, 0.2124, 0.7601], ["O", 0.1478, 0.7996, 0.6452], ["O", 0.7568, 0.6825, 0.9034], ["O", 0.6346, 0.8726, 0.8429], ["O", 0.1993, 0.1175, 0.7645], ["N", 0.3146, 0.1283, 0.8987], ["O", 0.9729, 0.466, 0.9589], ["Tm", 0.3936, 0.5441, 0.731], ["O", 0.0676, 0.1231, 0.8245], ["Tm", 0.7399, 0.5111, 0.7359], ["La", 0.2358, 0.3274, 0.8562], ["La", 0.9079, 0.6844, 0.8041], ["O", 0.7992, 0.1616, 0.8032], ["O", 0.6087, 0.1353, 0.9095], ["O", 0.2773, 0.6742, 0.7162], ["Tm", 0.5634, 0.9887, 0.8127], ["O", 0.6682, 0.5509, 0.7831], ["O", 0.8421, 0.4309, 0.7692], ["Tm", 0.9629, 0.6538, 0.6753], ["Tm", 0.5782, 0.6653, 0.88], ["O", 0.6121, 0.1451, 0.845], ["N", 0.5803, 0.0245, 0.7026], ["La", 0.6093, 0.3421, 0.8091], ["O", 0.7287, 0.8622, 0.6966], ["O", 0.9635, 0.6531, 0.7261], ["O", 0.0556, 0.8555, 0.8446], ["Tm", 0.668, 0.5104, 0.9361], ["Tm", 0.6068, 0.6864, 0.8123], ["La", 0.2761, 0.5995, 0.7988], ["Tm", 0.8035, 0.0646, 0.7166], ["O", 0.3461, 0.8307, 0.8276], ["O", 0.3155, 0.6474, 0.9585], ["N", 0.0116, 0.4936, 0.6546], ["O", 0.4939, 0.4611, 0.8998], ["O", 0.4001, 0.26, 0.8327], ["Tm", 0.0752, 0.8852, 0.7374], ["Tm", 0.4224, 0.0782, 0.9351], ["O", 0.3302, 0.1759, 0.6475], ["O", 0.743, 0.5063, 0.6881], ["O", 0.6475, 0.81, 0.9611], ["O", 0.526, 0.475, 0.6446], ["N", 0.8663, 0.6806, 0.9568], ["O", 0.4971, 0.4945, 0.9605], ["Tm", 0.2464, 0.587, 0.6721], ["O", 0.8068, 0.1418, 0.9595], ["O", 0.0542, 0.8799, 0.6904], ["O", 0.0131, 0.0942, 0.6389], ["O", 0.9988, 0.1223, 0.6949], ["La", 0.2324, 0.0242, 0.8092], ["O", 0.668, 0.8722, 0.9037], ["Tm", 0.6463, 0.6389, 0.6762], ["O", 0.2128, 0.4397, 0.7602], ["La", 0.0382, 0.4723, 0.7341], ["O", 0.7856, 0.1392, 0.6474], ["N", 0.5047, 0.1193, 0.7814], ["O", 0.2972, 0.1264, 0.9615], ["La", 0.0824, 0.6831, 0.9431], ["O", 0.2055, 0.3895, 0.6443], ["La", 0.2967, 0.9782, 0.6721], ["Tm", 0.7115, 0.7988, 0.7524], ["O", 0.6426, 0.3144, 0.959], ["O", 0.1831, 0.3193, 0.9603], ["La", 0.6737, 0.2599, 0.6792], ["O", 0.931, 0.969, 0.7434], ["O", 0.4584, 0.9552, 0.9644], ["O", 0.7552, 0.4256, 0.9034], ["O", 0.4299, 0.5724, 0.685], ["La", 0.522, 0.2718, 0.8784], ["Tm", 0.6625, 0.0312, 0.8782], ["Tm", 0.8896, 0.3056, 0.838], ["O", 0.6963, 0.827, 0.6427], ["La", 0.2597, 0.6824, 0.8687], ["O", 0.0076, 0.9616, 0.9014], ["Tm", 0.3411, 0.3535, 0.6706], ["Tm", 0.9163, 0.9323, 0.6684], ["N", 0.8217, 0.8475, 0.7978], ["Tm", 0.588, 0.9192, 0.6624], ["O", 0.8493, 0.713, 0.6474], ["O", 0.2961, 0.988, 0.7243], ["O", 0.3886, 0.7456, 0.6445], ["O", 0.6181, 0.2915, 0.7298]]}, "definitions": "The barrier for holes is the channel's valence edge less the insulator's, and that for electrons is the insulator's conduction edge less the channel's. By our own rule, the glass's valence edge passes over one filled level for every 20 anions, which in oxides usually puts it 0.2 to 0.7 eV under the highest, and with nitrogen can put it further. Its conduction edge passes over up to as many empty levels that are spread over fewer than ten atoms.", "run_times": ["r²SCAN and HSE06 on the channel's crystal in our DFT code (4 atoms): 11 s on 16 vCPUs (Intel Xeon).", "melt, quench and vibrations of the glass with PET-MAD, 6 runs (97 atoms): 993 to 2,987 s each on 4 vCPUs (AMD EPYC, Intel Xeon).", "r²SCAN relaxation of the glass in our DFT code, 6 runs (97 atoms): 182 to 923 s each on 16 vCPUs (AMD EPYC, Intel Xeon).", "levels of the glass in our DFT code, once with HSE06 and twice with dielectric-dependent PBE0, 6 runs (97 atoms): 268 to 730 s each on 16 vCPUs (AMD EPYC, Intel Xeon).", "melt and quench of the insulator on the channel with PET-MAD, 10 runs (281 atoms): 1,071 to 1,629 s each on 16 vCPUs (AMD EPYC).", "r²SCAN relaxation of the stack in our DFT code, 10 runs (371 atoms): 504 to 968 s each on 16 vCPUs (AMD EPYC, Intel Xeon)."]}